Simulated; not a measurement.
{"formula": "ZrTiB4", "space_group": "Immm", "property": "orbital make-up of the electronic states", "method": {"name": "r²SCAN, with Löwdin's projections of the states", "program": "our DFT code", "known_error": "In our tests on 61 crystals, our DFT code and VASP agreed within 0.05 eV on a centre and 1 point on a share nine times in ten, but another choice of orbitals often changes a share by 10 to 60% of itself, and typically moves a centre by 0.1 eV, or by 0.3 for an early metal's d and 0.7 for a metal's p."}, "notes": ["Our DFT code projects the states on free atoms' orbitals, made orthogonal by Löwdin's method, and our own script averages over energy, so counts and shares are approximate.", "A shell's centre is the mean energy of the middle 80% of its filled states, over all its element's atoms, and its marks are the means around their 10% and 90% points. Its count includes its share of the bonds, so a formally empty shell has one too.", "Energies are from the Fermi level, and states are counted down to −17 eV. A shell may have gaps between its marks, so its centre is a mean and needn't be a level. Weight in a distant band can pull a mark far out, and the centre too.", "Densities of states are of both spins, and are converged to about 5%, except beside narrow peaks and in dips. Those at the Fermi level are averaged over about 0.1 eV, so beside a steep edge they take in its tail.", "The rest of the states lies in shells that aren't named, such as most elements' outer s, or in no orbital, as between the atoms. Most metals' empty p shells aren't projected on, so their neighbours' counts and shares take in part of that weight."], "caution": "The crystal's structure or ground state is in some doubt; see the notes after the results.", "values": {"filled_shells": {"Zr 4d": {"electrons_per_atom": 3.0, "centre_eV": -4.01, "lower_mark_eV": -9.6, "upper_mark_eV": -1.3}, "Ti 3d": {"electrons_per_atom": 2.8, "centre_eV": -2.94, "lower_mark_eV": -7.4, "upper_mark_eV": -0.9}, "B 2p": {"electrons_per_atom": 2.5, "centre_eV": -4.98, "lower_mark_eV": -9.6, "upper_mark_eV": -2.5}}, "states_at_the_fermi_level_per_eV_per_atom": 0.11, "mean_states_per_eV_per_atom_in_ranges_from_the_fermi_level": {"−1.5 to 0 eV": 0.14, "−0.3 to 0 eV": 0.077, "0 to 0.3 eV": 0.15, "0 to 1.5 eV": 0.3}, "shares_at_the_fermi_level_percent": {"Ti 3d": 52, "Zr 4d": 27, "B 2p": 19, "the rest": 2}, "states_at_the_fermi_level_per_eV_per_atom_of_its_element": {"Zr 4d": 0.17, "Ti 3d": 0.33, "B 2p": 0.03}}, "structure": {"cell": {"a": 3.102, "b": 5.367, "c": 6.826}, "sites": [["Zr", "2a", 0, 0, 0], ["Ti", "2c", 0.5, 0.5, 0], ["B", "8l", 0, 0.3336, 0.2476]], "relaxed_in": "r²SCAN", "starting_structure": "a calculated one from the Alexandria database"}, "ground_state": {"method": "r²SCAN", "program": "our DFT code", "energy_above_hull_meV_per_atom": 49, "magnetic_order": "none"}, "notes_on_the_results": {"notes": ["Within 1.5 eV of the Fermi level the density of states, per eV and atom and averaged over about 0.1 eV, is highest (0.44) at +1.00 eV. Within 1.5 eV of the Fermi level it is lowest (0.061) at −0.30 eV.", "The remaining notes are on the crystal's structure and ground state.", "Another structure of this formula, one from the Materials Project in space group P6/mmm, lies 31 meV per atom below the crystal."]}, "run_times": {"this_property": ["Our DFT code, r²SCAN single point with density of states (6 atoms, 13×13×13 k-mesh, 24×24×24 k-mesh for the density of states): 23 s on 16 vCPUs (Intel Xeon)."]}}